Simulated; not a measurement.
{"formula": "Sr2Au2Ge3", "space_group": "Cmcm", "property": "orbital make-up of the electronic states", "method": {"name": "r²SCAN, with Löwdin's projections of the states", "program": "our DFT code", "known_error": "In our tests on 61 crystals, our DFT code and VASP agreed within 0.05 eV on a centre and 1 point on a share nine times in ten, but another choice of orbitals often changes a share by 10 to 60% of itself, and typically moves a centre by 0.1 eV, or by 0.3 for an early metal's d and 0.7 for a metal's p."}, "notes": ["Our DFT code projects the states on free atoms' orbitals, made orthogonal by Löwdin's method, and our own script averages over energy, so counts and shares are approximate.", "A shell's centre is the mean energy of the middle 80% of its filled states, over all its element's atoms, and its marks are the means around their 10% and 90% points. Its count includes its share of the bonds, so a formally empty shell has one too.", "Energies are from the Fermi level, and states are counted down to −12 eV, or −17 for Ge 4s and Ge 4p. A shell may have gaps between its marks, so its centre is a mean and needn't be a level. Weight in a distant band can pull a mark far out, and the centre too.", "Densities of states are of both spins, and are converged to about 5%, except beside narrow peaks and in dips. Those at the Fermi level are averaged over about 0.1 eV, so beside a steep edge they take in its tail.", "The rest of the states lies in shells that aren't named, such as most elements' outer s, or in no orbital, as between the atoms. Most metals' empty p shells aren't projected on, so their neighbours' counts and shares take in part of that weight.", "The empty d shell of Sr is projected on for the shares, and not for the counts.", "The d shell of Sr is wide enough to take in part of the neighbours' states, so its weight at the Fermi level can be too high.", "These states are calculated without spin–orbit coupling, which would split Au 5d."], "values": {"filled_shells": {"Au 5d": {"electrons_per_atom": 9.7, "centre_eV": -4.65, "lower_mark_eV": -5.7, "upper_mark_eV": -3.2}, "Ge 4s": {"electrons_per_atom": 1.6, "centre_eV": -8.53, "lower_mark_eV": -10.9, "upper_mark_eV": -2.9}, "Ge 4p": {"electrons_per_atom": 3.3, "centre_eV": -2.78, "lower_mark_eV": -6.5, "upper_mark_eV": -0.6}}, "states_at_the_fermi_level_per_eV_per_atom": 0.28, "mean_states_per_eV_per_atom_in_ranges_from_the_fermi_level": {"−1.5 to 0 eV": 0.45, "−0.3 to 0 eV": 0.31, "0 to 0.3 eV": 0.3, "0 to 1.5 eV": 0.28}, "shares_at_the_fermi_level_percent": {"Ge 4p": 51, "Sr 4d": 25, "Au 5d": 11, "Ge 4s": 5, "the rest": 9}, "states_at_the_fermi_level_per_eV_per_atom_of_its_element": {"Sr 4d": 0.25, "Au 5d": 0.11, "Ge 4s": 0.033, "Ge 4p": 0.34}}, "structure": {"cell": {"a": 4.641, "b": 19.463, "c": 7.134}, "sites": [["Sr", "4c", 0, 0.0607, 0.25], ["Sr", "4c", 0, 0.84, 0.25], ["Au", "8f", 0, 0.3174, 0.5548], ["Ge", "4c", 0, 0.2283, 0.25], ["Ge", "8f", 0, 0.4437, 0.0771]], "relaxed_in": "r²SCAN", "starting_structure": "a calculated one from the Alexandria database"}, "ground_state": {"method": "r²SCAN", "program": "our DFT code", "energy_above_hull_meV_per_atom": 66, "magnetic_order": "none"}, "notes_on_the_results": {"notes": ["Within 1.5 eV of the Fermi level the density of states, per eV and atom and averaged over about 0.1 eV, is highest (0.73) at −1.00 eV. It stays above half of that from −1.28 to −0.33 eV. Within 1.5 eV of the Fermi level it is lowest (0.17) at +0.55 eV."]}, "run_times": {"this_property": ["Our DFT code, r²SCAN single point with density of states, 2 runs (14 atoms, 320 k-points, 2,025-point k-mesh for the density of states): 51 to 99 s each on 16 vCPUs.", "Of these, the runs added for the analysis of the shells (methods run: r²SCAN) used 14 vCPU-minutes.", "Of these, the runs added for the analysis of the Fermi level (methods run: r²SCAN) used 26 vCPU-minutes.", "A calculation may also rest on runs that weren't added for it."]}}